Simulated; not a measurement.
{"formula": "Cs3Dy3ZrS8", "space_group": "R-3m", "property": "band gap", "method": {"name": "HSE06, without phonons or spin–orbit coupling", "program": "our DFT code", "known_error": "In our tests on six semiconductors with 4f electrons in the core, HSE06's gap was narrower than the measured one, mostly an edge of absorption, by 0.35 eV on average and by up to 0.6."}, "notes": ["Real 4f levels can lie within the gap, and absorb light below it.", "The remaining notes are on the crystal's structure and ground state.", "Dy is calculated as trivalent, with its 4f electrons held in the core, so their moment and levels are left out. Its PAW file is pslibrary's, regenerated with an added f projector that was set by agreement with VASP."], "structure": {"cell": {"a": 7.906, "c": 24.442}, "sites": [["Cs", "9d", 0.5, 0, 0.5], ["Dy", "9e", 0.5, 0, 0], ["Zr", "3a", 0, 0, 0], ["S", "6c", 0, 0, 0.2727], ["S", "18h", 0.1587, 0.8413, 0.0589]], "relaxed_in": "r²SCAN+rVV10", "starting_structure": "a calculated one from the Alexandria database"}, "values": {"band_gap_eV": 2.64, "gap_type": "direct", "valence_top_at": "Γ", "conduction_bottom_at": "Γ", "least_direct_gap_eV": 2.64}, "ground_state": {"method": "r²SCAN+rVV10", "program": "our DFT code", "energy_above_hull_meV_per_atom": 4, "band_gap_eV": 2.05, "magnetic_order_without_4f_moments": "none"}, "run_times": {"this_property": ["Our DFT code, HSE06 single point with band energies (15 atoms, 25 k-points, bands at 4 k-points): 2.4 min on 16 vCPUs (Intel Xeon)."]}}